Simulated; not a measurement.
{"step": "Ru(chd)(CO)2* → Ru(chd)(CO)* + CO*", "abbreviations": {"chd": "1,3-cyclohexadiene, C6H8"}, "face": "CsCl-type RuSi(110)", "about": "Part of a network of reactions for the thermal atomic layer deposition of RuSi on itself. The slab was cut from the crystal at rev-vdW-DF2's lattice (a = 2.931 Å), and is 6.3 Å thick, with its lowest 50% of atoms held and Ru and Si outermost. In rev-vdW-DF2 it had the lowest surface energy of 8 endings of 5 low-index faces that aren't polar, each in its smallest cell, at chemical potentials midway between those of the film's equilibria with its two neighbouring solids. In rev-vdW-DF2's tests of this slab with Cl, CO and an adatom, a finer k-mesh than the energies' moved an energy of adsorption by up to 0.03 eV (1.5%), a wider cell (where the site was the same) by 0.02 eV (1.1%), and more held layers by 0.04 eV (2.2%), where the percentages are of those energies' mean size. The film is taken to be this form of the crystal, though it may grow in another, or be amorphous.", "method": "Plane-wave PAW DFT in our DFT code. rev-vdW-DF2 made the structures and vibrations, from starts that learned potentials proposed, and r²SCAN+rVV10, optB88-vdW and RPBE are single points on those structures. optB88-vdW is close kin to rev-vdW-DF2, so their agreement shows little, and RPBE has no dispersion, so it binds large fragments too weakly. A star marks what is adsorbed. Each fragment is alone in its cell on a clean face, where a film that grows is crowded and rough. Energies are electronic, with no zero-point energy unless they say so. The slab is Ru56Si56, with its lowest 56 atoms held, in a cell of 1.70 nm² by 25 Å, with a dipole correction. Its k-mesh is 2×2 shifted for structures and 3×3 for energies, which are extrapolated from a Gaussian smearing of 0.2 eV. Each energy had a search for lower electronic states. rev-vdW-DF2's also tested for a magnet, and the other methods have spin only where it found one. Wavenumbers are with the slab held still, so by the reduced mass the stretch of a bond to one of its atoms is too low, by up to about half where that atom is much the lighter. Reactants and products are each at their lowest found, and apart, from runs that aren't among those timed here. Atoms count as bonded within 1.22 times the sum of their covalent radii plus 0.1 Å, and hollows of different stacking aren't told apart.", "search": "The learned potential PET-MAD began 18 scans and 40 guesses with the bonds half made, and refined the lowest, which it also tried at 24 other places. Another learned potential climbed from 32 copies of the lowest tops. DFT tried 4 of the lowest paths, and a lower one may exist. Moves between sites and conformers are taken to be faster than the step. One calculator jumped between all these structures, which is the likely cause of any warning on its trajectory's energy.", "known_errors": ["Against 15 barriers of small molecules on Ru, Rh, Ir and NiAl, derived from measurements (three are those of functionals that match molecular beams, one of them RPBE), the mean absolute error was 0.41 eV (46% of the mean size) in rev-vdW-DF2, 0.50 (55%) in r²SCAN+rVV10, 0.35 (39%) in optB88-vdW and 0.16 (18%) in RPBE. On average rev-vdW-DF2 put the 7 from the gas 0.56 eV (77%) too low, the 5 splittings on the surface 0.29 eV (31%) too low and the 3 recombinations 0.28 eV (22%) too high. In rev-vdW-DF2, 29 differences between them of over 0.2 eV (0.87 on average) were 58% off, and 86% had the right sign. So rev-vdW-DF2 missed our pass mark (0.2 eV and 25%, with differences under 50% off and 85% right in sign). RPBE met it. Trends between faces are barely tested. No measured case had a halogen, a precursor or a large ligand, or was on Mo or a silicide.", "In all 26 whole reactions that were checked against tabulated enthalpies (of metal halides, carbonyls and RuO₄), all four methods put the way from the gaseous precursor to the film too far uphill, by a mean 1.6 to 1.9 eV a molecule (47% to 57% of the mean size). Their spread doesn't show this error, and how it's shared among the steps is unknown.", "A random 162 steps were searched again on PET-MAD alone, about three times as hard and from another seed. In rev-vdW-DF2 its top was over 0.1 eV lower (about 14% of a typical barrier) in 24, and that much higher in 11. Only 10 of the lower ones were converged saddles that lead to the products, and those were at most 0.5 eV lower.", "As a test of the program alone, VASP made r²SCAN+rVV10 single points on the same structures for 1099 steps of smaller fragments without spin. Its barriers differed from our DFT code's by a mean 0.004 eV (0.6% of their mean size), and by at most 0.03."], "outcome": "The top is a saddle that was converged on DFT's forces, with a negative curvature along its mode. DFT relaxations from its two sides gave the structures before and after it. Those could stop at 0.05 eV/Å, so either may be a shelf and no true minimum.", "top_above_the_reactants_eV": {"rev-vdW-DF2": 0.14, "r²SCAN+rVV10": 0.14, "optB88-vdW": 0.12, "RPBE": 0.11, "range": "0.03 eV, 24% of their mean size (0.02 eV without RPBE)"}, "reaction_energy_eV": {"rev-vdW-DF2": -0.38, "r²SCAN+rVV10": -0.45, "optB88-vdW": -0.36, "RPBE": -0.69, "range": "0.33 eV, 70% of their mean size (0.09 eV without RPBE)", "signs": "agree"}, "rates": {"about": "By transition-state theory, at kT/h over the highest in free energy of the top and the two sides, with no tunnelling, diffusion or count of equivalent paths. Where two fragments meet, a constant is per site, and is to be multiplied by both coverages. The adsorbate's atoms vibrate harmonically on a rigid slab, with imaginary modes and those under 50 cm⁻¹ raised to that, which understates the entropy of what is loosely bound.", "°C": [200, 300, 400], "forward": {"rev-vdW-DF2_zero_point_change_to_the_top_eV": 0.01, "rev-vdW-DF2_prefactor_over_the_top_at_300_°C_per_s": "2.0e+12", "log10_rate_constant_per_s": {"rev-vdW-DF2": [10.6, 10.9, 11.1], "r²SCAN+rVV10": [10.6, 10.9, 11.1], "optB88-vdW": [10.8, 11.1, 11.3], "RPBE": [11.0, 11.2, 11.4], "range": [0.4, 0.3, 0.3], "range_without_RPBE": [0.2, 0.2, 0.2]}}, "backward": {"rev-vdW-DF2_zero_point_change_to_the_top_eV": -0.01, "rev-vdW-DF2_prefactor_over_the_top_at_300_°C_per_s": "6.4e+11", "log10_rate_constant_per_s": {"rev-vdW-DF2": [6.3, 7.3, 8.0], "r²SCAN+rVV10": [5.5, 6.6, 7.4], "optB88-vdW": [6.7, 7.6, 8.2], "RPBE": [3.4, 4.8, 5.9], "range": [3.3, 2.8, 2.3], "range_without_RPBE": [1.2, 1.0, 0.8]}}}, "in_rev-vdW-DF2": {"apart": {"Ru(chd)(CO)2*": "Ru to 2 Ru and 1 Si; C to 1 Ru (×2)", "Ru(chd)(CO)*": "Ru to 2 Ru and 2 Si; C to 1 Ru", "CO*": "C to 1 Ru"}, "along_the_path": {"before": {"eV_against_the_top_on_the_structures_mesh": -0.14, "parting_Ru1–C18_Å": 2.02, "bonded": "Ru to 2 Ru and 1 Si; C to 1 Ru (×2)"}, "top": {"eV_against_the_top_on_the_structures_mesh": 0.0, "parting_Ru1–C18_Å": 2.34, "bonded": "Ru to 2 Ru and 2 Si; C to 1 Ru (×2)"}, "after": {"eV_against_the_top_on_the_structures_mesh": -0.4, "parting_Ru1–C18_Å": 3.62, "bonded": "Ru to 2 Ru and 2 Si; C to 1 Ru (×2)"}}, "at_the_top": {"bonds_to_the_slab_Å": {"Ru1–Si(s)": [2.37, 2.97], "Ru1–Ru(s)": [2.75, 3.1], "C16–Ru(s)": [2.11], "C18–Ru(s)": [1.99]}, "own_bonds_Å": {"Ru1–C2": 2.17, "Ru1–C4": 2.2, "C2–C4": 1.43, "Ru1–C6": 2.33, "C4–C6": 1.42, "C6–C8": 1.51, "C8–C11": 1.53, "Ru1–C14": 2.21, "C2–C14": 1.43, "C11–C14": 1.51, "Ru1–C16": 2.0, "C16–O17": 1.18, "Ru1–C18": 2.34, "C18–O19": 1.18}, "bader_charge_e": -0.39, "bader_charges_e": {"Ru1": 0.32, "C2": -0.09, "C4": -0.08, "C6": -0.11, "C8": 0.05, "C11": 0.05, "C14": -0.09, "C16": 0.75, "O17": -1.12, "C18": 0.79, "O19": -1.11}, "work_function_eV": {"clean": 5.13, "with_it": 4.75}, "d_band_centre_of_the_bonded_atoms_when_clean_eV": -1.32, "largest_move_of_a_slab_atom_Å": 0.25, "wavenumbers_cm-1": "69i 50 68 71 82 101 117 153 164 172 227 244 287 302 356 396 422 436 445 481 494 524 547 604 768 821 839 848 877 915 946 986 997 1006 1061 1111 1128 1163 1218 1253 1302 1324 1389 1405 1411 1435 1449 1779 1832 2897 2906 2932 2954 3012 3054 3097 3107", "structure_Å": "Ru1 0.00 0.00 1.96; C2 0.09 0.05 4.13; H3 -0.53 0.79 4.64; C4 -0.44 -1.22 3.73; H5 -1.48 -1.47 3.93; C6 0.43 -2.05 2.99; H7 0.00 -2.95 2.54; C8 1.90 -2.12 3.36; H9 2.46 -2.64 2.58; H10 1.97 -2.74 4.28; C11 2.48 -0.72 3.62; H12 3.02 -0.68 4.58; H13 3.23 -0.47 2.84; C14 1.40 0.34 3.63; H15 1.75 1.37 3.74; C16 -0.20 1.98 2.04; O17 -0.24 2.85 2.84; C18 -2.33 0.20 2.03; O19 -2.90 0.39 3.04; Si(s) 2.15 0.79 0.07; Si(s) -0.12 -1.05 -0.16; Ru(s) -0.19 1.85 -0.07; Ru(s) -2.44 -0.02 0.06"}}, "notes": ["Whatever has over nine atoms other than H is in a wider cell than the rest. Each energy is taken against its own cell's clean slab."], "run_times": ["a search for a fragment's poses with the learned potential PET-MAD (131 atoms): 1,238 s on 16 vCPUs (AMD EPYC).", "a search for a step's saddles with the learned potential PET-MAD (131 atoms): 1,481 s on 16 vCPUs (AMD EPYC).", "rev-vdW-DF2 search for a saddle and its ends in our DFT code, with the learned potential PET-MAD choosing the steps, 2 runs (131 atoms): 1,921 to 1,986 s each on 16 vCPUs (AMD EPYC).", "rev-vdW-DF2 relaxation of a slab in our DFT code (112 atoms): 51 s on 16 vCPUs (AMD EPYC).", "rev-vdW-DF2 single point on a slab in our DFT code, with a search for lower electronic states, 3 runs (112 to 131 atoms): 32 to 483 s each on 16 vCPUs (AMD EPYC).", "r²SCAN+rVV10 single point on a slab in our DFT code, with a search for lower electronic states, 2 runs (112 to 131 atoms): 231 to 232 s each on 16 vCPUs (AMD EPYC).", "optB88-vdW single point on a slab in our DFT code, with a search for lower electronic states, 2 runs (112 to 131 atoms): 64 to 225 s each on 16 vCPUs (AMD EPYC, Intel Xeon).", "RPBE single point on a slab in our DFT code, with a search for lower electronic states, 2 runs (112 to 131 atoms): 51 to 93 s each on 16 vCPUs (AMD EPYC).", "searches for saddles and their ends with a learned potential, and not DFT (131 atoms): 11 s on one shared H100.", "rev-vdW-DF2 force constants of an adsorbate by finite differences in our DFT code, 4 runs (131 atoms): 609 to 908 s each on 16 vCPUs (AMD EPYC)."]}